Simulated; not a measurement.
{"fragment": "CH2C(CH)N", "formula": "C3H3N", "face": "TaSi₂(10-12)", "about": "Part of a network of reactions for the thermal atomic layer deposition of TaSi2 on itself. The slab was cut from the crystal at rev-vdW-DF2's lattice (a = 4.800, c = 6.586 Å), and is 7.6 Å thick, with its lowest 52% of atoms held and Si outermost. In rev-vdW-DF2 it had the lowest surface energy of 24 endings of 6 low-index faces that aren't polar, each in its smallest cell, at chemical potentials midway between those of the film's equilibria with its two neighbouring solids. In rev-vdW-DF2's tests of this slab with Cl, CO and an adatom, a finer k-mesh than the energies' moved an energy of adsorption by up to 0.009 eV (0.6%), a wider cell (where the site was the same) by 0.01 eV (0.7%), and more held layers by 0.06 eV (3.8%), where the percentages are of those energies' mean size.", "method": "Plane-wave PAW DFT. rev-vdW-DF2 made the structures and vibrations, from starts that learned potentials proposed, and r²SCAN+rVV10, optB88-vdW and RPBE are single points on those structures. optB88-vdW is close kin to rev-vdW-DF2, so their agreement shows little, and RPBE has no dispersion, so it binds large fragments too weakly. A star marks what is adsorbed. Each fragment is alone in its cell on a clean face, where a film that grows is crowded and rough. Energies are electronic, with no zero-point energy unless they say so. The slab is Ta27Si60, with its lowest 45 atoms held, in a cell of 1.53 nm² by 25 Å, with a dipole correction. Its k-mesh is 2×2 shifted for structures and 3×3 shifted for energies, which are extrapolated from a Gaussian smearing of 0.2 eV. Each energy had a search for lower electronic states. rev-vdW-DF2's also tested for a magnet, and the other methods have spin only where it found one. Free molecules and solids were relaxed in rev-vdW-DF2 too, in cells and meshes of their own, and each method has one cutoff for them and the slab. Atoms count as bonded within 1.22 times the sum of their covalent radii plus 0.1 Å, and hollows of different stacking aren't told apart. Wavenumbers are with the slab held still, so by the reduced mass the stretch of a bond to one of its atoms is too low, by up to about half where that atom is much the lighter.", "search": "The learned potential PET-MAD relaxed 112 starts, which were made by docking it at random sites. It then tried 64 changes to the lowest. Another learned potential relaxed 144 more starts. DFT relaxed 5 of the proposed structures.", "known_errors": ["Against 9 binding energies of H, O and small molecules on Ru, Rh and Ir, derived from measurements, the mean absolute error was 0.33 eV (29% of the mean size) in rev-vdW-DF2, 0.49 (43%) in r²SCAN+rVV10, 0.33 (29%) in optB88-vdW and 0.29 (25%) in RPBE. In rev-vdW-DF2, all of them were too strong. RPBE's error is mostly that of NH₃ and two alkanes, which it binds too weakly or not at all. In rev-vdW-DF2, 7 differences between them of over 0.2 eV (0.61 on average) were 25% off, and 100% had the right sign. So rev-vdW-DF2 missed our pass mark (0.2 eV and 25%, with differences under 50% off and 85% right in sign). Trends between faces are barely tested. No measured case had a halogen, a precursor or a large ligand, or was on Mo or a compound.", "A random 75 early fragments were searched again, about three times as hard and from another seed. In rev-vdW-DF2 that found a state over 0.1 eV lower (3% of a mean formation energy) in 6 of them, by at most 0.8 eV. The larger ones among them had had about 50 to 65 starts on PET-MAD, where later ones have 112."], "first_starts_that_became_something_else_on_PET-MAD": {"cyclo[C(CH2)CHN]*": 10, "CHCN* + CH2*": 4, "cyclo[C(CH)CH2N]*": 4, "cyclo[C(N)CH2CH]*": 2, "others": 1}, "formation_energy_eV": {"reaction": "3 CH4(g) + NH3(g) → CH2C(CH)N* + 6 H2(g)", "rev-vdW-DF2": 2.83, "r²SCAN+rVV10": 3.28, "optB88-vdW": 2.8, "RPBE": 4.37, "range": "1.57 eV, 47% of their mean size (0.48 eV without RPBE)", "signs": "agree"}, "in_rev-vdW-DF2": {"bonded": "C to 1 Si and 1 Ta; C to 1 Ta; C to 1 Si; N to 1 Si and 2 Ta", "bonds_to_the_slab_Å": {"C1–Si(s)": [1.92], "C1–Ta(s)": [2.41], "C3–Ta(s)": [2.33], "C4–Si(s)": [2.01], "N7–Si(s)": [1.76], "N7–Ta(s)": [2.25, 2.27]}, "own_bonds_Å": {"C1–H2": 1.1, "C1–C3": 1.42, "C3–C4": 1.5, "C4–H5": 1.1, "C4–H6": 1.1, "C3–N7": 1.41}, "bader_charge_e": -2.62, "bader_charges_e": {"C1": -0.85, "H2": 0.04, "C3": 0.28, "C4": -0.51, "H5": 0.04, "H6": 0.04, "N7": -1.65}, "work_function_eV": {"clean": 4.94, "with_it": 4.62}, "d_band_centre_of_the_bonded_atoms_when_clean_eV": 0.62, "largest_move_of_a_slab_atom_Å": 0.22, "poses_and_their_eV_above_it_on_the_structures_mesh": [["C to 1 Si and 1 Ta; C to 1 Ta; C to 1 Si; N to 1 Si and 2 Ta", 0.0], ["C to 1 Si and 1 Ta; C to 1 Ta; N to 1 Si and 2 Ta", 0.0], ["C to 1 Si and 1 Ta; C to 1 Ta; C to 1 Si; N to 1 Si and 1 Ta", 0.08], ["C to 1 Si and 1 Ta; C to 1 Ta; C to 1 Si; N to 1 Si and 1 Ta", 0.37], ["C to 1 Si and 1 Ta (×2); C to 2 Ta; N to 1 Si and 2 Ta", 0.41]], "structure_Å": "C1 0.00 0.00 0.79; H2 -0.92 0.48 1.15; C3 -0.02 -1.40 1.03; C4 -1.28 -2.09 1.47; H5 -1.87 -1.48 2.16; H6 -1.08 -3.08 1.92; N7 1.01 -2.21 0.51; Ta(s) 0.08 -1.20 -1.29; Si(s) 0.95 1.24 -0.32; Si(s) -2.25 -2.27 -0.27; Ta(s) 1.39 -4.05 -0.73; Si(s) 2.59 -1.62 0.02"}, "run_times": ["a search for a fragment's poses with the learned potential PET-MAD (94 atoms): 581 s on 16 vCPUs (AMD EPYC).", "relaxations with a learned potential, and not DFT (94 atoms): 30 s on one shared H100.", "rev-vdW-DF2 relaxation of a slab, 6 runs (87 to 94 atoms): 36 to 291 s each on 16 vCPUs (AMD EPYC, Intel Xeon).", "rev-vdW-DF2 single point on a slab, with a search for lower electronic states, 4 runs (87 to 94 atoms): 24 to 328 s each on 16 vCPUs (AMD EPYC).", "r²SCAN+rVV10 single point on a slab, with a search for lower electronic states, 2 runs (87 to 94 atoms): 135 to 263 s each on 16 vCPUs (AMD EPYC).", "optB88-vdW single point on a slab, with a search for lower electronic states, 2 runs (87 to 94 atoms): 43 to 105 s each on 16 vCPUs (AMD EPYC).", "RPBE single point on a slab, with a search for lower electronic states, 2 runs (87 to 94 atoms): 48 to 96 s each on 16 vCPUs (AMD EPYC, Intel Xeon).", "rev-vdW-DF2 force constants of an adsorbate by finite differences in the DFT code, 2 runs (94 atoms): 529 to 530 s each on 16 vCPUs (AMD EPYC, Intel Xeon)."]}